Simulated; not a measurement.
{"formula": "SrRu2Al9", "space_group": "P6/mmm", "property": "Bader charges", "method": {"name": "r²SCAN, with Bader's analysis of the density", "program": "our DFT code", "known_error": "In our tests on over 100 crystals, our DFT code's and VASP's mean charges of an element differed by 0.01 e in the median, and by about 0.3 e at most, in perchlorates, where our DFT code's match a calculation with all the electrons."}, "notes": ["Sites are numbered by element in the order of the structure's list, and are given only where an element's atoms differ by 0.05 e or more.", "A Bader charge is not an oxidation state: in a salt it's usually smaller, and in an alloy it also counts how the atoms share the space.", "Our own script averages the atoms' charges, and gives any maximum of the density on a bond between two like atoms of a non-metal or metalloid to those atoms.", "Electrons between the atoms, as in an electride, count as an atom's unless the density has a maximum there."], "values": {"mean_charges_e": {"Sr": 1.39, "Ru": -5.36, "Al": 1.04}, "charges_of_unlike_sites_e": {"Al1": 1.65, "Al2": 0.73}, "mean_basin_volumes_Å3": {"Sr": 21.4, "Ru": 40.0, "Al": 13.9}}, "structure": {"cell": {"a": 8.172, "c": 3.921}, "sites": [["Sr", "1a", 0, 0, 0], ["Ru", "2c", "1/3", "2/3", 0], ["Al", "3f", 0.5, 0, 0], ["Al", "6m", 0.2119, 0.4238, 0.5]], "relaxed_in": "r²SCAN", "starting_structure": "a calculated one from the Alexandria database"}, "ground_state": {"method": "r²SCAN", "program": "our DFT code", "energy_above_hull_meV_per_atom": 50, "magnetic_order": "none"}, "run_times": {"this_property": ["Our DFT code, r²SCAN single point with Bader charges (12 atoms, 468 k-points): 30 s on 4 vCPUs (AMD EPYC)."]}}